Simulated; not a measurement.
{"formula": "Sr7Os4O19", "space_group": "C2/m", "property": "Bader charges", "method": {"name": "r²SCAN, with Bader's analysis of the density", "program": "our DFT code", "known_error": "In our tests on over 100 crystals, our DFT code's and VASP's mean charges of an element differed by 0.01 e in the median, and by about 0.3 e at most, in perchlorates, where our DFT code's match a calculation with all the electrons."}, "notes": ["Sites are numbered by element in the order of the structure's list, and are given only where an element's atoms differ by 0.05 e or more.", "A Bader charge is not an oxidation state: in a salt it's usually smaller, and in an alloy it also counts how the atoms share the space.", "Our own script averages the atoms' charges, and gives any maximum of the density on a bond between two like atoms of a non-metal or metalloid to those atoms.", "Electrons between the atoms, as in an electride, count as an atom's unless the density has a maximum there.", "The values leave out spin–orbit coupling.", "The remaining notes are on the crystal's structure and ground state.", "Without a U, r²SCAN can turn an insulating oxide or halide with moments into a metal.", "The magnetic orders were compared without spin–orbit coupling, which is strong on Os, and can change which is lowest.", "r²SCAN can give a metal moments that are too large, or that the real one lacks, and can choose the wrong order."], "structure": {"cell": {"a": 13.645, "b": 5.569, "c": 10.387, "beta": 98.66}, "sites": [["Sr", "2a", 0, 0, 0], ["Sr", "4i", 0.0832, 0, 0.6674], ["Sr", "4i", 0.2934, 0, 0.9113], ["Sr", "4i", 0.3606, 0, 0.5448], ["Os", "4i", 0.1695, 0, 0.2822], ["Os", "4i", 0.4654, 0, 0.1771], ["O", "2b", 0, 0.5, 0], ["O", "4i", 0.103, 0, 0.4316], ["O", "4i", 0.1981, 0, 0.1175], ["O", "4i", 0.4535, 0, 0.3552], ["O", "8j", 0.0709, 0.2541, 0.2158], ["O", "8j", 0.1263, 0.2542, 0.8753], ["O", "8j", 0.2428, 0.2614, 0.6518]], "relaxed_in": "r²SCAN", "starting_structure": "a calculated one from the Materials Cloud three-dimensional crystals database, as copied in the data set Massive Atomic Diversity"}, "values": {"mean_charges_e": {"Sr": 1.65, "Os": 2.52, "O": -1.14}, "charges_of_unlike_sites_e": {"Os1": 2.61, "Os2": 2.43, "O1": -1.19, "O2": -1.19, "O3": -1.01, "O4": -1.16, "O5": -1.21, "O6": -1.13, "O7": -1.09}, "mean_basin_volumes_Å3": {"Sr": 15.8, "Os": 9.9, "O": 12.6}}, "ground_state": {"method": "r²SCAN", "program": "our DFT code", "energy_above_hull_meV_per_atom": 0, "magnetic_order": "antiferromagnetic"}, "notes_on_the_results": {"notes": ["The remaining notes are on the crystal's structure and ground state.", "Against the structure on which the magnetic orders were first compared, the lowest one's relaxation shifts atoms by up to 0.05 Å."]}, "run_times": {"this_property": ["Our DFT code, r²SCAN single point with Bader charges (60 atoms, 120 k-points, spin-polarised): 4.7 min on 16 vCPUs (AMD EPYC)."]}}